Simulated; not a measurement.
{"reaction": "AlMe2Cl(NHMe2) → AlMe2Cl + HNMe2", "what": "Loss of NHMe2 from chloro(dimethylamine)dimethylaluminium as a neutral molecule, in the gas", "ligands": {"Me": "methyl", "NHMe2": "dimethylamine"}, "about": "Each species is calculated as one uncharged molecule in vacuum, in its lowest form found, whatever its form in a real solid, liquid or vapour. Molecules are chosen to fill series, and some have never been made.", "series": ["Loss of L from AlMe2ClL as a neutral molecule, in the gas"], "method": {"program": "The DFT code, in Gaussian basis sets, with all electrons and scalar relativity (X2C).", "structures": "Shapes, conformers and spins were searched with the learned potential OrbMol-v2. The lowest few of each spin were then relaxed in PBE0-D3(BJ), which also gave the harmonic vibrations. That used x2c-TZVPPall on C and H, and the energies' basis on other atoms.", "energies": "Single points on those structures, each with a search for lower electronic states, in x2c-TZVPPall (quadruple zeta from K on) with added diffuse functions, and with no counterpoise correction. Open shells are unrestricted, and so is a singlet where that lowers it. Each species has the spin that is lowest in ωB97M-V, which is the main method. ωB97M(2) is a double hybrid.", "CCSD(T)": "On restricted Hartree–Fock orbitals, in x2c-TZVPPall, plus MP2's change on going to x2c-QZVPPall with added diffuse functions. Hf to Hg instead have cc-pwCVTZ-PP and cc-pwCVQZ-PP, with core potentials. The valence is correlated, with any shells just under it, and the rest is frozen. It isn't extrapolated to a complete basis.", "thermal_terms": "An ideal gas at 1 bar, of rigid rotors with PBE0-D3(BJ)'s unscaled harmonic vibrations. The entropy of modes under about 100 cm⁻¹ is damped by Grimme's formula. Only one conformer counts, so entropies and free energies of floppy molecules are rough. All the methods share these terms, and the spin–orbit shift.", "charges_and_bond_orders": "Intrinsic charges and spin populations come from the DFT code's own form of intrinsic atomic orbitals, and bond orders are Wiberg–Mayer indices in similar orbitals.", "spin_orbit_coupling": "Only degenerate radicals' first-order lowering is counted, from their PBE0 orbitals, or for a free atom from the DFT code's built-in PBE atom."}, "check_against_measurements": "On 25 measured binding enthalpies of neutral ligands (mostly CO on transition metals, and amines and ethers on group 13), ωB97M-V is off by a mean of 13 kJ/mol (12%), and misses the marks that were set beforehand. Its changes between like molecules are 52% off, and 23 of the 27 clear ones have the right sign. The other methods' mean errors are PBE0-D3(BJ) 14% (a miss), r²SCAN-D4 17% (a miss), ωB97M(2) 27% (a miss), CCSD(T) 9.9% on 18. CCSD(T)'s leaves out 2 cases with a free Cu atom or opposed spins, withheld by a rule made after this check showed that such values can be far off.", "check_of_the_search": "Of 139 random reactions that were searched again, with 2.5 times the effort and other random starts, 0 of 263 species and 2 of 32 saddles came out over 4 kJ/mol lower. The largest fall in a barrier was 41 kJ/mol (13%). The reaction enthalpies moved by a mean of 0.1 kJ/mol (0.04%). That leaves out 1 whose repeat hadn't ended.", "products_less_reactants": {"enthalpy_at_298_K_kJ_per_mol": {"ωB97M-V": 134.4, "PBE0-D3(BJ)": 133.6, "r²SCAN-D4": 135.1, "ωB97M(2)": 135.3, "CCSD(T)": 137.6}, "agreement": "The 5 values agree on its sign. They span 4 kJ/mol, or 3% of ωB97M-V's.", "its_parts_kJ_per_mol": {"ωB97M-V electronic energy": 143.7, "spin–orbit shift": 0.0, "PBE0-D3(BJ) zero-point energy": -11.0, "heating to 298 K": 1.7}, "PBE0-D3(BJ)_entropy_at_298_K_J_per_mol_K": 174, "ωB97M-V_Gibbs_energy_at_1_bar_kJ_per_mol": {"298 K": 83, "500 K": 48, "700 K": 14}, "D3(BJ)_dispersion's_part_of_PBE0's_value_kJ_per_mol": 18.5}, "the_broken_bond_in_PBE0-D3(BJ)": {"ligand": "NHMe2", "distances_Å": {"Al–N": 2.044}, "bond_order": 0.4, "relaxed_force_constant_N_per_m": 119, "ligand's_intrinsic_charge_e": 0.26, "ligand's_Bader_charge_e": 0.02, "electronic_energy_to_part_the_unrelaxed_fragments_kJ_per_mol": 173, "their_relaxation_afterwards_kJ_per_mol": {"the rest": -27, "the ligand": -3}}, "ceilings_on_the_rate": {"method": "A rough ceiling, as no path was searched: the equilibrium constant, times the rate at which the two products would rejoin if every collision of hard spheres 5 Å across did so, and at most kT/h. A barrier to rejoining, a change of spin or the need to line up makes the real rate lower, perhaps by powers of ten. It's the forward rate alone, in the high-pressure limit, so a small molecule at a reactor's pressure can be far slower, and a surface far faster. The rates aren't checked against measurements, and an error of 10 kJ/mol changes one 8-fold at 300 °C. The methods share their entropies, whose error can be tenfold too, and isn't in the spread.", "200 °C": {"log10_of_the_rate_per_s": {"ωB97M-V": 4.1, "PBE0-D3(BJ)": 4.2, "r²SCAN-D4": 4.0, "ωB97M(2)": 4.0, "CCSD(T)": 3.7}, "spread_across_methods_in_powers_of_ten": 0.4, "in_ωB97M-V": {"set_by": "the products' parting", "ΔH_kJ_per_mol": 132, "log10_of_the_prefactor_of_exp(−ΔH/RT)_per_s": 18.7}}, "300 °C": {"log10_of_the_rate_per_s": {"ωB97M-V": 6.6, "PBE0-D3(BJ)": 6.7, "r²SCAN-D4": 6.5, "ωB97M(2)": 6.5, "CCSD(T)": 6.3}, "spread_across_methods_in_powers_of_ten": 0.4, "in_ωB97M-V": {"set_by": "the products' parting", "ΔH_kJ_per_mol": 131, "log10_of_the_prefactor_of_exp(−ΔH/RT)_per_s": 18.5}}, "400 °C": {"log10_of_the_rate_per_s": {"ωB97M-V": 8.3, "PBE0-D3(BJ)": 8.4, "r²SCAN-D4": 8.3, "ωB97M(2)": 8.3, "CCSD(T)": 8.1}, "spread_across_methods_in_powers_of_ten": 0.3, "in_ωB97M-V": {"set_by": "the products' parting", "ΔH_kJ_per_mol": 130, "log10_of_the_prefactor_of_exp(−ΔH/RT)_per_s": 18.4}}}, "species": [{"species": "AlMe2Cl(NHMe2)", "name": "chloro(dimethylamine)dimethylaluminium", "formula": "C4H13AlClN", "spin": "singlet", "starts_relaxed": {"by the learned potential": 40, "by DFT, until clearly higher": 2}, "in_PBE0-D3(BJ)": {"bonds_to_the_centre": [{"ligand": "Me", "count": 2, "distances_Å": {"Al–C": 1.962}, "bond_order": 0.78, "relaxed_force_constant_N_per_m": 221, "ligand's_intrinsic_charge_e": -0.42}, {"ligand": "Cl", "count": 1, "distances_Å": {"Al–Cl": 2.172}, "bond_order": 0.8, "relaxed_force_constant_N_per_m": 181, "ligand's_intrinsic_charge_e": -0.46}, {"ligand": "NHMe2", "count": 1, "distances_Å": {"Al–N": 2.044}, "bond_order": 0.4, "relaxed_force_constant_N_per_m": 119, "ligand's_intrinsic_charge_e": 0.26}], "angles_degrees": {"C–Al–C": [121], "C–Al–Cl": [113, 115], "C–Al–N": [104, 105], "Cl–Al–N": [96]}, "centre's_charge_e": {"intrinsic": 1.04, "Bader": 2.37}, "dipole_moment_D": 5.74, "highest_filled_level_eV": -7.1, "orbital_gap_eV": 6.53, "zero_point_energy_kJ_per_mol": 444.0, "entropy_at_298_K_J_per_mol_K": 448, "strongest_harmonic_infrared_bands_[cm⁻¹,km/mol]": [[687, 116], [696, 92], [722, 113], [1026, 67], [1220, 77]], "atoms_Å": "Al 0.000 0.000 0.000; C 1.456 -0.050 -1.315; H 1.234 -0.688 -2.174; H 2.364 -0.450 -0.853; H 1.717 0.943 -1.697; C 0.188 1.009 1.673; H 0.668 1.983 1.536; H 0.812 0.449 2.376; H -0.768 1.178 2.180; Cl -1.037 -1.889 0.269; C -1.374 2.403 -0.999; N -1.536 0.946 -0.963; C -1.781 0.389 -2.300; H -2.226 2.886 -1.483; H -0.470 2.644 -1.559; H -1.265 2.783 0.015; H -2.337 0.720 -0.380; H -1.920 -0.688 -2.216; H -0.912 0.584 -2.926; H -2.663 0.842 -2.760"}}, {"species": "AlMe2Cl", "name": "chlorodimethylaluminium (DMAC)", "formula": "C2H6AlCl", "spin": "singlet", "starts_relaxed": {"by the learned potential": 16, "by DFT, until clearly higher": 1}, "in_PBE0-D3(BJ)": {"bonds_to_the_centre": [{"ligand": "Me", "count": 2, "distances_Å": {"Al–C": 1.941}, "bond_order": 0.83, "relaxed_force_constant_N_per_m": 238, "ligand's_intrinsic_charge_e": -0.37}, {"ligand": "Cl", "count": 1, "distances_Å": {"Al–Cl": 2.114}, "bond_order": 0.94, "relaxed_force_constant_N_per_m": 235, "ligand's_intrinsic_charge_e": -0.39}], "angles_degrees": {"C–Al–C": [128], "C–Al–Cl": [116]}, "centre's_charge_e": {"intrinsic": 1.14, "Bader": 2.31}, "dipole_moment_D": 2.12, "highest_filled_level_eV": -7.92, "orbital_gap_eV": 7.22, "zero_point_energy_kJ_per_mol": 189.9, "entropy_at_298_K_J_per_mol_K": 350, "strongest_harmonic_infrared_bands_[cm⁻¹,km/mol]": [[454, 36], [693, 64], [722, 99], [748, 165], [1220, 48]], "atoms_Å": "Al 0.000 0.000 0.000; C -1.931 0.052 -0.186; H -2.400 -0.671 0.487; H -2.225 -0.234 -1.200; H -2.353 1.036 0.026; C 1.180 1.457 0.505; H 0.649 2.398 0.658; H 1.944 1.617 -0.261; H 1.714 1.215 1.428; Cl 0.928 -1.859 -0.391"}}, {"species": "HNMe2", "name": "dimethylamine", "formula": "C2H7N", "smiles": "CNC", "spin": "singlet"}], "run_times": ["search over shapes, conformers and spins, with the learned potential OrbMol-v2, 3 runs (10 to 20 atoms): 16 to 86 s each on 4 vCPUs (AMD EPYC, Intel Xeon).", "PBE0-D3(BJ) relaxations and vibrations, in the DFT code (20 atoms): 150 s on 8 vCPUs (AMD EPYC).", "single points in four functionals, with PBE0's charges and bond orders, in the DFT code (20 atoms): 108 s on 8 vCPUs (AMD EPYC).", "PBE0-D3(BJ) relaxations and vibrations, in the DFT code, 2 runs (10 atoms): 17 to 24 s each on 4 vCPUs (AMD EPYC).", "single points in four functionals, with PBE0's charges and bond orders, in the DFT code, 2 runs (10 atoms): 28 to 35 s each on 4 vCPUs (AMD EPYC).", "CCSD(T) in a triple-zeta basis, and MP2 in a quadruple-zeta one, in the DFT code (20 atoms): 298 s on 16 vCPUs (AMD EPYC).", "CCSD(T) in a triple-zeta basis, and MP2 in a quadruple-zeta one, in the DFT code, 2 runs (10 atoms): 11 to 15 s each on 8 vCPUs (AMD EPYC).", "PBE0-D3(BJ) single points of the two unrelaxed fragments, in the DFT code (10 atoms): 8 s on 4 vCPUs (AMD EPYC)."]}